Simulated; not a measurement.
{"subject": "Diffusion of one Mo adatom on one layer of pseudomorphic Co on Cu(100)", "series": ["Adatoms on one layer of pseudomorphic Co on Cu(100), in which the adatom changes", "Mo adatoms on Cu(100), with a pseudomorphic cap beneath them, in which the cap changes"], "method": {"PBEsol": "Plane-wave PAW in the DFT code, with a cutoff of 420 eV (the middle of a smooth one), 3 × 3 k-points centred on Γ, Gaussian smearing of 0.15 eV extrapolated to zero, and a dipole correction. Spin is collinear, with a free moment. Each site and saddle is converged to 0.03 eV/Å on DFT's own forces, and each saddle's DFT curvature along its path is negative or nearly zero, unless a doubt says otherwise. Forces had an SCF tolerance of 1e-6 eV an atom, which is looser than the default. Each energy had the default, and the program's search for lower electronic states. In a magnetic slab that search keeps the order of the slab's moments.", "r²SCAN+rVV10": "Converged in the same way at its own lattice constant (-0.1%), with a cutoff of 510 eV. Its points began at PBEsol's, and it had no search of its own for other sites or paths.", "RPBE": "Converged in the same way at its own lattice constant (+3.1%), with a cutoff of 420 eV. Its points began at PBEsol's, and it had no search of its own for other sites or paths.", "search": "The learned potential PET-OMat-S v1.0.0, corrected to this case's 19 PBEsol points, proposed the structures. From 5 unlike places it found 1 site and traced 1 path between sites, and 2 exchanges with one surface atom, of which DFT followed the lowest if it came within about 0.6 eV of the hops. Every energy here is DFT's, but which sites a saddle joins, and the stability of each point in other directions, rest on that corrected potential.", "left_out": "The energies have no zero-point or thermal part, and no spin–orbit coupling. The cell is neutral, and the surface has no defects but those named."}, "known_errors": ["No measurement on a strained, capped, alloyed or partly covered metal was compared. Against 87 measured barriers on flat faces, mostly of metals, r²SCAN+rVV10's median error is 26% (0.08 eV), more often too high than too low, which misses our mark of 20%. Between cases that share an adatom or a substrate and differ by over 0.1 eV, it has the right order in 169 of 186 pairs, with a mean error of 47% of the mean difference. The measurements have errors too, and those of different laboratories sometimes differ severalfold. On the 67 that all three have, the median errors are 25% in r²SCAN+rVV10, 26% in PBEsol and 19% in RPBE.", "Against 26 measured adsorption energies of metal atoms, nearly all on metals, r²SCAN+rVV10's median error is 26% (0.53 eV; always guessing the measured median gives 15%), and it binds too strongly in 21. That misses our mark of 10%.", "A harder search from other starts, begun on another potential, was made for 24 random cases of this sort. It changed none of 31 barriers by over 0.03 eV, and 2 more had a value in only one of the searches. Rearranged structures are only met by chance, and it met one over 0.1 eV below the usual search's lowest in 1 of those cases. In one its lowest site was 1.6 eV (20%) higher.", "In 15 random cases on flat metals, two more layers with a finer k-mesh and more vacuum changed barriers by a mean of 0.01 eV (2% of their mean size) and at most 0.03 eV, and adsorption energies by a mean of 0.04 eV (1% or less of their mean size) and at most 0.14 eV. In 1 case the larger cell gave no barrier. In one more the two cells' lowest sites were unlike structures, 2.8 eV apart.", "In 11 random cases on flat metals, a wider cell changed barriers by a mean of 0.01 eV (3% of their mean size) and at most 0.07 eV, and adsorption energies by a mean of 0.04 eV (1% of their mean size) and at most 0.11 eV. In one more the two cells' lowest sites were unlike structures, 1.1 eV apart."], "meanings": "An adsorption energy is from the clean slab and the free atom, and is negative where the atom binds. A barrier for hopping is the highest saddle on the lowest route that was found from the adatom's lowest site to a copy of it, less that site's energy. A structure counts as rearranged, and not as a site, if an atom of the slab has left its place, or if the adatom lies over 2 Å below where it would touch the slab from above (by covalent radii). In an exchange the adatom takes a surface atom's place, and that atom becomes the adatom. Its barrier also counts from the lowest site.", "doubts": ["Some of these results are doubtful; see the notes after them."], "energies_eV": {"barrier for hopping, in the easiest direction": {"PBEsol": 0.893, "r²SCAN+rVV10": 0.539, "RPBE": 0.688}, "barrier for exchange with a surface atom": {"PBEsol": 0.495, "r²SCAN+rVV10": 0.902, "RPBE": 0.389}, "adsorption energy": {"PBEsol": -6.04, "r²SCAN+rVV10": -3.656, "RPBE": -4.261}, "adsorption energy in the rearranged structure": {"PBEsol": -6.096}}, "agreement_between_methods": ["The barrier for hopping spans 0.354 eV among these 3 methods, or 50% of their mean size.", "The adsorption energy spans 2.384 eV among these 3 methods, or 51% of their mean size.", "Of the easiest hop and exchange, the easiest hop is lower in r²SCAN+rVV10, while exchange is lower in PBEsol and RPBE.", "They agree on the sign of each energy that more than one of them gives."], "rates_per_second": {"about": "At 25, 100, 250 and 400 °C, for crossing one copy of that saddle from the site that its barrier counts from, by transition-state theory with no tunnelling or recrossing. Every method takes PBEsol's prefactors, which treat the adatom alone, on a held slab, as a quantum harmonic oscillator. The prefactors haven't been checked against measurements, and an error of 0.1 eV in a barrier changes a rate 49-fold at 25 °C and 5.6-fold at 400 °C.", "hopping, in the easiest direction": {"prefactor": "1.9e12, 1.9e12, 1.9e12, 1.9e12 (from vibrations of 3.5, 3.5 and 5.4 THz at the site, and 5.6 and 6.1 THz across the saddle)", "PBEsol": "1.5e-3, 1.7e0, 4.8e3, 4.0e5", "r²SCAN+rVV10": "1.5e3, 1.0e5, 1.2e7, 1.8e8", "RPBE": "4.5e0, 9.7e2, 4.5e5, 1.4e7", "fastest_over_slowest": "9.6e5, 6.0e4, 2.6e3, 4.5e2"}, "exchange with a surface atom": {"prefactor": "1.9e12, 1.9e12, 1.9e12, 1.9e12 (assumed to be that for hopping in the easiest direction, so these rates may be tenfold off or more)", "PBEsol": "8.1e3, 3.9e5, 3.3e7, 3.8e8", "r²SCAN+rVV10": "1.1e-3, 1.3e0, 3.9e3, 3.4e5", "RPBE": "5.0e5, 1.1e7, 3.4e8, 2.4e9", "fastest_over_slowest": "4.7e8, 8.5e6, 8.7e4, 6.9e3"}}, "routes_in_PBEsol": {"barrier for hopping, in the easiest direction": "Routes of this height span the whole plane. On the corrected potential one of them has 1 move, of 2.5 Å, and advances by (0.0, 2.5) Å.", "barrier for exchange with a surface atom": "On the corrected potential the Co atom that is pushed out ends 3.6 Å from where the adatom was."}, "sites_and_saddles_in_PBEsol": {"lowest site": {"place": "a fourfold hollow", "nearest_neighbours_A": "4 Co at 2.25", "height_over_the_clean_slab's_outermost_atom_A": 1.18, "most_displaced_atom_of_the_slab": "Co, by 0.17 Å", "adatom's_Bader_charge_e": 0.41, "adatom's_Hirshfeld_moment_muB_along_the_top_layer's": -0.61, "change_in_the_work_function_eV": -0.46, "atoms_around_the_adatom_A": "Mo 0.00 0.00 0.00; Co 1.37 1.37 -1.14; Co 1.37 -1.37 -1.14; Co -1.37 1.37 -1.14; Co -1.37 -1.37 -1.14; Cu 0.00 0.00 -2.81; Cu 2.52 0.00 -2.90; Cu 0.00 2.52 -2.90; Cu 0.00 -2.52 -2.90; Cu -2.52 0.00 -2.90; Co 3.79 1.27 -1.18; Co 1.27 3.79 -1.18; Co 3.79 -1.27 -1.18; Co -1.27 3.79 -1.18; Co -1.27 -3.79 -1.18; Co 1.27 -3.79 -1.18; Co -3.79 1.27 -1.18; Co -3.79 -1.27 -1.18"}, "saddle of the hop": {"energy_over_the_lowest_site_eV": 0.893, "place": "a bridge", "nearest_neighbours_A": "2 Co at 2.08", "height_over_the_clean_slab's_outermost_atom_A": 1.24, "most_displaced_atom_of_the_slab": "Co, by 0.34 Å", "adatom's_Bader_charge_e": 0.46, "adatom's_Hirshfeld_moment_muB_along_the_top_layer's": -0.63, "change_in_the_work_function_eV": -0.42, "adatom's_rough_share_of_the_motion_along_the_path": 0.89, "atoms_around_the_adatom_A": "Mo 0.00 0.00 0.00; Co 1.59 0.00 -1.34; Co -1.59 0.00 -1.34; Co -1.24 2.49 -1.17; Co 1.24 2.49 -1.17; Co -1.24 -2.49 -1.17; Co 1.24 -2.49 -1.17; Cu 0.00 -1.24 -2.92; Cu 0.00 1.24 -2.92; Co 3.86 0.00 -1.26; Co -3.86 0.00 -1.26; Cu -2.56 1.31 -3.04; Cu -2.56 -1.31 -3.04; Cu 2.56 -1.31 -3.04; Cu 2.56 1.31 -3.04"}, "saddle of the exchange": {"energy_over_the_lowest_site_eV": 0.495, "nearest_neighbours_A": "1 Co at 2.19, 2 Co at 2.24, 1 Cu at 2.52", "height_over_the_clean_slab's_outermost_atom_A": 0.59, "most_displaced_atom_of_the_slab": "Co, by 1.37 Å, with its neighbours 1 Mo at 2.19, 2 Co at 2.21, 1 Cu at 2.37 Å", "adatom's_Bader_charge_e": 0.5, "adatom's_Hirshfeld_moment_muB_along_the_top_layer's": -0.61, "change_in_the_work_function_eV": -0.01, "adatom's_rough_share_of_the_motion_along_the_path": 0.27, "atoms_around_the_adatom_A": "Mo 0.00 0.00 0.00; Co -1.55 -1.55 0.00; Co 2.02 -0.76 -0.60; Co -0.76 2.02 -0.60; Cu 0.62 0.62 -2.36; Co 1.90 1.90 -0.56; Cu -1.87 0.50 -2.20; Cu 0.50 -1.87 -2.20; Co -0.54 -3.45 -0.52; Co -3.45 -0.53 -0.52; Cu -1.98 -1.98 -2.30; Co -3.17 1.85 -0.59; Co 1.85 -3.18 -0.59; Cu 3.12 0.60 -2.35; Cu 0.60 3.12 -2.35"}, "end of the exchange": {"nearest_neighbours_A": "1 Co at 2.36, 2 Co at 2.42, 1 Cu at 2.56, 2 Cu at 2.62, 1 Cu at 2.68, 2 Co at 2.75", "height_over_the_clean_slab's_outermost_atom_A": 0.16, "most_displaced_atom_of_the_slab": "Co, by 2.28 Å, with its neighbours 1 Co at 2.27, 2 Co at 2.29, 1 Mo at 2.36 Å", "place": "in the place of the atom that it pushed out", "adatom's_Bader_charge_e": 0.53, "adatom's_Hirshfeld_moment_muB_along_the_top_layer's": -0.21, "change_in_the_work_function_eV": -0.14, "atoms_around_the_adatom_A": "Mo 0.00 0.00 0.00; Co -1.45 -1.45 1.16; Co 2.41 -0.14 -0.19; Co -0.14 2.41 -0.19; Cu 1.14 1.14 -1.99; Cu 1.11 -1.39 -1.91; Cu -1.39 1.11 -1.91; Cu -1.40 -1.40 -1.81; Co -0.06 -2.75 -0.11; Co -2.75 -0.06 -0.11; Co 2.31 2.31 -0.15; Co 2.35 -2.64 -0.16; Co -2.64 2.35 -0.16; Cu -0.15 -0.15 -3.70; Co -2.77 -2.77 -0.14"}, "rearranged structure": {"energy_over_the_lowest_site_eV": -0.056, "nearest_neighbours_A": "1 Co at 2.35, 1 Co at 2.50, 1 Co at 2.54, 1 Co at 2.55, 1 Cu at 2.59, 1 Cu at 2.62, 2 Cu at 2.63", "height_over_the_clean_slab's_outermost_atom_A": 0.15, "most_displaced_atom_of_the_slab": "Co, by 2.39 Å, with its neighbours 1 Co at 2.26, 1 Mo at 2.35, 1 Co at 2.40, 1 Cu at 2.45, 1 Cu at 2.50, 1 Cu at 2.52, 1 Cu at 2.54 Å", "adatom's_Bader_charge_e": 0.46, "adatom's_Hirshfeld_moment_muB_along_the_top_layer's": -0.37, "change_in_the_work_function_eV": -0.16, "atoms_around_the_adatom_A": "Mo 0.00 0.00 0.00; Co 2.35 0.11 -0.12; Co -0.03 2.50 -0.16; Co -2.54 0.00 -0.16; Co -0.07 -2.54 -0.17; Cu 1.22 -1.27 -1.91; Cu 1.20 1.27 -1.95; Cu -1.30 1.26 -1.91; Cu -1.30 -1.26 -1.91; Co 2.30 -2.62 -0.09; Co 2.43 2.51 -0.13; Co -2.56 2.47 -0.13; Co -2.54 -2.51 -0.13; Cu -0.04 -0.01 -3.70; Co 3.73 -1.26 1.03"}}, "clean_surface": {"work_function_eV": {"PBEsol": 4.96, "r²SCAN+rVV10": 4.82, "RPBE": 4.54}, "top_layer's_d_band_centre_from_the_Fermi_level_eV": {"PBEsol": {"Co": -1.38}}, "largest_Hirshfeld_moment_of_an_atom_muB": {"PBEsol": 1.8, "r²SCAN+rVV10": 2.04, "RPBE": 1.9}}, "free_atom": {"moment_muB": {"PBEsol": 6.0, "r²SCAN+rVV10": 6.0, "RPBE": 6.0}}, "notes_on_the_results": {"doubts": ["The search met a structure in which the atom has gone beneath the surface, or displaced or reacted with its atoms, and which is 0.06 eV lower in PBEsol. So any barriers are those of a metastable adatom, and the barrier to that structure, which wasn't calculated, may be lower."]}, "run_times": ["r²SCAN+rVV10 relaxation of a bulk metal in the DFT code (1 atoms): 8 s on 8 vCPUs (AMD EPYC).", "r²SCAN+rVV10 relaxation of a clean slab (80 atoms): 4,000 s on 16 vCPUs (AMD EPYC).", "PBEsol relaxation of a bulk metal in the DFT code (1 atoms): 7 s on 8 vCPUs (AMD EPYC).", "PBEsol relaxation of a clean slab, 2 runs (80 atoms): 44 to 218 s each on 16 vCPUs (AMD EPYC).", "search for sites and paths on the learned potential PET-OMat-S v1.0.0 (81 atoms): 166 s on 8 vCPUs (AMD EPYC).", "PBEsol single points that steer the search in the DFT code, 4 runs (81 atoms): 221 to 740 s each on 16 vCPUs (AMD EPYC, Intel Xeon).", "search for sites and paths on the learned potential PET-OMat-S v1.0.0, corrected to the DFT points so far, 3 runs (81 atoms): 89 to 156 s each on 8 vCPUs (AMD EPYC, Intel Xeon).", "PBEsol points that settle a minimum, and its search for lower states, in the DFT code, 3 runs (81 atoms): 600 to 1,075 s each on 16 vCPUs (Intel Xeon).", "PBEsol points that settle a saddle, and its search for lower states, in the DFT code, 2 runs (81 atoms): 469 to 645 s each on 16 vCPUs (AMD EPYC, Intel Xeon).", "PBEsol single point of a clean slab, with the search for lower states, in the DFT code (80 atoms): 221 s on 16 vCPUs (AMD EPYC).", "PBEsol states of a free atom in the DFT code (1 atoms): 10 s on 8 vCPUs (AMD EPYC).", "PBEsol single points for the adatom's vibrations in the DFT code, 2 runs (81 atoms): 566 to 587 s each on 16 vCPUs (Intel Xeon).", "r²SCAN+rVV10 single point of a clean slab, with the search for lower states, in the DFT code (80 atoms): 2,545 s on 16 vCPUs (AMD EPYC).", "r²SCAN+rVV10 states of a free atom in the DFT code (1 atoms): 32 s on 8 vCPUs (AMD EPYC).", "r²SCAN+rVV10 points that settle a minimum, and its search for lower states, in the DFT code (81 atoms): 10,121 s on 16 vCPUs (Intel Xeon 6975P-C).", "r²SCAN+rVV10 points that settle a saddle, and its search for lower states, in the DFT code, 2 runs (81 atoms): 4,644 to 6,271 s each on 16 vCPUs (AMD EPYC).", "RPBE relaxation of a bulk metal in the DFT code (1 atoms): 6 s on 8 vCPUs (AMD EPYC).", "RPBE relaxation of a clean slab, 2 runs (80 atoms): 89 to 459 s each on 16 vCPUs (AMD EPYC).", "RPBE single point of a clean slab, with the search for lower states, in the DFT code (80 atoms): 403 s on 16 vCPUs (AMD EPYC).", "RPBE states of a free atom in the DFT code (1 atoms): 9 s on 8 vCPUs (AMD EPYC).", "RPBE points that settle a minimum, and its search for lower states, in the DFT code (81 atoms): 1,087 s on 16 vCPUs (AMD EPYC).", "RPBE points that settle a saddle, and its search for lower states, in the DFT code, 2 runs (81 atoms): 1,036 to 4,190 s each on 16 vCPUs (AMD EPYC, Intel Xeon)."]}